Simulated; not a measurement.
{"formula": "La2Rh2Au", "space_group": "Cmmm", "property": "relaxed structure and formation energy", "method": {"name": "r²SCAN", "program": "dft", "known_error": "On alloys and other crystals with few anions or none in our tests, it missed measured formation enthalpies by 0.05 eV per atom and volumes by 1.5% on average. Its competing phases and elements may have used any of our builds. Put on one zero, their energies agreed within 0.13 meV per atom in nine of ten, but about one magnetic run in fifty ended in another state."}, "notes": ["A learned potential took the relaxation's first steps, and DFT finished it. No distortion of lower symmetry was looked for, except any that an order of spins or orbitals brings, so the crystal may be unstable against one.", "The values with spin–orbit coupling rest on a further run, with no atom moved. All the others leave it out.", "The hull is built from a list of measured and predicted phases of these elements, in the same method. Most of those were relaxed by a learned potential and then loosely by DFT, which in a few left the potential's cell as it was.", "In our tests the cohesive energies of 22 transition metals missed by 0.4 eV per atom on average, and a compound carries its elements' errors in proportion.", "The states at the Fermi level are averaged over about 0.1 eV.", "The formation energy is relative to double hcp La, fcc Rh and fcc Au.", "Our list of phases has no other structure of this formula, so none was compared."], "structure": {"cell": {"a": 3.987, "b": 14.949, "c": 3.896}, "sites": [["La", "4i", 0, 0.137, 0], ["Rh", "4j", 0, 0.3177, 0.5], ["Au", "2c", 0.5, 0, 0.5]], "relaxed_in": "r²SCAN", "before_relaxation": {"source": "a calculated one from the Alexandria database", "space_group": "Cmmm", "cell": {"a": 4.013, "b": 14.935, "c": 3.928}, "sites": [["La", "4i", 0, 0.1356, 0], ["Rh", "4j", 0, 0.3153, 0.5], ["Au", "2c", 0.5, 0, 0.5]]}}, "values": {"formation_energy_eV_per_atom": -0.8, "energy_above_hull_meV_per_atom": 8, "cohesive_energy_eV_per_atom": 5.23, "band_gap_eV": 0.0, "states_at_fermi_level_per_eV_per_atom": 0.55, "unenhanced_sommerfeld_coefficient_mJ_per_K2_per_mol_of_atoms": 1.3, "density_g_per_cm3": 9.73, "volume_Å3_per_atom": 23.22, "magnetic_order": "none", "formation_energy_with_spin_orbit_eV_per_atom": -0.8, "band_gap_with_spin_orbit_eV": 0.0, "states_at_fermi_level_with_spin_orbit_per_eV_per_atom": 0.61, "dimensions_of_bonding": 3, "is_polar": false, "nearest_neighbours_Å": {"Rh–Au": 2.72, "La–Rh": 2.87}, "neighbours": {"La": "6 Rh (4 at 2.87 and 2 at 3.33 Å), 4 Au at 3.46 Å and 7 La at 3.90 to 4.10 Å", "Rh": "1 Au at 2.72 Å, 2 Rh at 2.84 Å and 6 La (4 at 2.87 and 2 at 3.33 Å)", "Au": "2 Rh at 2.72 Å (180° apart) and 8 La at 3.46 Å"}, "shortest_distances_of_other_pairs_Å": {"Au–Au": 3.9}, "lowest_mixture_of_other_formulas": [{"formula": "LaRh", "space_group": "P6_3/mmc", "share_of_atoms": 0.4, "formation_energy_eV_per_atom": -0.812, "structure_is_from": "Alexandria"}, {"formula": "LaAu2", "space_group": "Imma", "share_of_atoms": 0.3, "formation_energy_eV_per_atom": -0.883, "structure_is_from": "the Materials Project"}, {"formula": "LaRh2", "space_group": "Fd-3m", "share_of_atoms": 0.3, "formation_energy_eV_per_atom": -0.731, "structure_is_from": "the Materials Project"}], "energy_above_that_mixture_meV_per_atom": 8}, "notes_on_the_results": {"notes": ["The relaxed crystal is itself among the listed phases, one from Alexandria.", "No lower state came from starting with parallel or opposed spins."]}, "run_times": {"relaxation_and_ground_state": ["The learned potential PET-MAD, first guess at the structure, which DFT may not use (5 atoms): 13 s on 4 vCPUs (AMD EPYC).", "r²SCAN single point, 13 runs: from 8 s (5 atoms, 270 k-points, light settings) to 33 s (10 atoms, 192 k-points, spin-polarised, light settings) on 4 vCPUs, summing to 3.6 min.", "r²SCAN relaxation, 2 runs (5 atoms): 19 s (800 k-points, 5 steps) and 55 s (336 k-points, 6 steps) on 4 vCPUs.", "r²SCAN single point with band energies (5 atoms, 384 k-points, bands at 302 k-points): 13 s on 4 vCPUs (AMD EPYC 9R45).", "r²SCAN single point with density of states (5 atoms, 160 k-points, 1,280-point k-mesh for the density of states): 9 s on 4 vCPUs (AMD EPYC 9R45).", "r²SCAN+SOC single point with density of states (5 atoms, 160 k-points, 1,280-point k-mesh for the density of states): 42 s on 4 vCPUs (Intel Xeon 6975P-C).", "Together these used 25 vCPU-minutes."]}}